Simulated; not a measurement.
{"formula": "ScV6Sn4", "space_group": "R-3m", "property": "altermagnetism and spin splitting", "method": {"name": "r²SCAN", "program": "The DFT code and BoltzTraP2 26.3.1", "known_error": "Its classing of a given order agreed with a second analysis for all 137 antiferromagnets in our tests, and r²SCAN overstated the largest splitting by 40% in the one metal that we set against photoemission (Yang et al., arXiv:2405.12575)."}, "notes": ["The remaining notes are on the crystal's structure and ground state.", "r²SCAN can give a metal moments that are too large, or that the real one lacks, and can choose the wrong order."], "caution": "Some of these results are doubtful; see the notes after them.", "structure": {"cell": {"a": 5.529, "c": 21.794}, "sites": [["Sc", "3a", 0, 0, 0], ["V", "18h", 0.1524, 0.8476, 0.4399], ["Sn", "6c", 0, 0, 0.1284], ["Sn", "6c", 0, 0, 0.3295]], "relaxed_in": "r²SCAN", "starting_structure": "a calculated one from the Open Quantum Materials Database"}, "values": {"is_altermagnet": true, "largest_spin_moment_within_a_sphere_μB": 1.24, "wave_type": "d", "mean_splitting_in_the_top_1_eV_of_filled_states_eV": 0.15, "mean_splitting_in_the_bottom_1_eV_of_empty_states_eV": 0.13, "largest_splitting_in_those_filled_states_eV": 0.777, "largest_spin_polarisation_of_a_current_percent": 44, "is_clearly_below_other_sorts_of_order": false, "best_other_order_less_best_altermagnet_meV_per_magnetic_atom": 0.0}, "ground_state": {"method": "r²SCAN", "program": "dft", "energy_above_hull_meV_per_atom": 31, "magnetic_order": "antiferromagnetic"}, "notes_on_the_results": {"notes": ["Those differ slightly, which adds to the error of any difference between the runs, and can by itself fail a check.", "In the calculated order, spins are opposed in all of the V–V pairs at 2.53 Å and in all at 3.00 Å. The real crystal's pattern can be another.", "It is an altermagnet, of d-wave type. No translation or inversion takes one spin's atoms to the other's, but a twofold rotation does. So the two spins' bands are split, with a sign that changes across two surfaces through Γ. Of the orders that were searched, the best that isn't an altermagnet lies within 4 meV per magnetic atom of it, which is too close to rank. That compares the best order of each sort on the structure and k-points of the search's rougher runs, and so leaves out what each gains by relaxing. An order that alternates from cell to cell is no altermagnet. For each of the 5 distinct ways to double the cell, the one that is most like this order was also run, with no atom moved from this order's own relaxed structure. The lowest of those, which alternates across the (012) planes, lies within 4 meV per magnetic atom of it, which is too close to rank. The energy that is given for the best other order counts the lowest of the doubled cells too.", "The splittings leave out spin–orbit coupling, and are between each band and the same band of the other spin at its k-point. A mean splitting is over a mesh of 1,009 k-points that is skewed to keep off the planes where symmetry allows no splitting. The largest splitting found in the top 1 eV of the filled states is 0.78 eV, between −0.45 and +0.32 eV from the Fermi level, at a point near k = (0.4, 0.01, 0.62). Bands are paired in order of energy, which understates a splitting where they cross. By BoltzTraP2, at 300 K and with one relaxation time for both spins, a current is polarised by up to 44%, one way roughly along [1 −2 0] and the other way roughly along [3 2 0]. Here k is in the reciprocal axes of the conventional cell.", "The remaining notes are on the crystal's structure and ground state.", "In its magnetic order, a distortion strains the crystal by up to 1.1% and shifts atoms by up to 0.08 Å, which is averaged out in the structure that is given."]}, "run_times": {"this_property": ["r²SCAN single point with band energies (11 atoms, 486 k-points, bands at 504 k-points, spin-polarised): 95 s on 16 vCPUs (AMD EPYC).", "BoltzTraP2, band interpolation and Boltzmann transport for one spin (11 atoms, 8 bands, 580 irreducible k-points): 4 s on 16 vCPUs (AMD EPYC).", "r²SCAN single point, 6 runs (spin-polarised): from 28 s (11 atoms, 240 k-points) to 2.3 min (22 atoms, 120 k-points) on 16 vCPUs (AMD EPYC), summing to 7.6 min.", "r²SCAN single point, 2 runs (22 atoms, 120 k-points, spin-polarised): 88 s to 1.8 min each on 16 vCPUs (AMD EPYC).", "Together these used 3.3 vCPU-hours."]}}